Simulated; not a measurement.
{"material": "amorphous SiO₂/largely crystalline HfO₂ with an oxide layer of W", "family": "dipole layers between amorphous silica and largely crystalline hafnia", "design": {"dopant": "W", "codopant": null, "share": 50}, "added_cations_1e14_per_cm2": {"W": 7.26}, "method": "Learned potentials made this structure. NEP89 quenched the two films, and PET-MAD relaxed them, and then, with every mass set to 25 u, melted the middle of the stack at 5000 K, held it at 3200 K for 4.5 ps, cooled it to 1400 K in 9 ps and then to 100 K, and relaxed it. r²SCAN at 500 eV (PAW, Γ point, dipole correction) then relaxed it for up to 12 steps, towards 0.12 eV/Å. Atoms tagged 0 stayed where the potentials put them, and those tagged 2 moved as one body. The undoped stacks' and crystalline oxides' values were calculated beforehand in the DFT code, with the same PAW files. A threshold shift is the vacuum step of a blank, which is the same stack with a layer of HfO₂, less this stack's.", "check_against_measurements": "This method missed its check: for six elements, differences between mean shifts were 0.32 V off, where 0.25 was allowed and predicting no change gives 0.44. That supports a large change's direction, and not its size. The other quantities are unchecked. No measured shift was compared for W.", "limits": "There is no silicon channel, gate metal or fixed charge, and the layer was put at the interface by hand. The potentials have no explicit long-range electrostatics. PET-MAD's energies favour large dipoles more than r²SCAN's do, so it probably exaggerates differences between layers. The slab's free faces can set its gap. The melt's height is fixed by an assumed volume for each oxide, which the added thickness mostly repeats.", "note": "This is one small glass. Its step scatters from glass to glass by 0.6 to 1.2 V, depending on the layer, so only the mean of many is a prediction. A state's shares are as the DFT code divides it among the atoms, and another division would give other shares.", "zero_of_the_shifts": "The blank only adds HfO₂ to HfO₂, which should shift nothing, yet its vacuum step lies 0.26 ± 0.05 V from that of the stack with no layer, for an unknown cause. So the zero of these shifts is unsure by about that much, and those from the blank were mostly more negative than the measured ones. This layer's mean shift is negative from the blank and positive from the stack with no layer, so the calculation doesn't show which way it moves a threshold.", "threshold_shift_of_all_cells_V": {"mean": -0.239, "standard_error": 0.08, "cells": 127, "mean_from_the_stack_with_no_layer": 0.022}, "r2SCAN": {"vacuum_step_hafnia_less_silica_eV": -0.643, "slab_gap_eV": 2.826, "highest_filled_state_shares": {"Si": 0.0, "O": 0.95, "Hf": 0.04, "W": 0.0}, "lowest_empty_state_shares": {"Si": 0.01, "O": 0.42, "Hf": 0.01, "W": 0.56}, "threshold_shift_V": -0.762, "largest_force_left_eV_per_angstrom": 0.084, "dopants": {"W": {"effective_coordination_number": 4.15, "oxygen_bond_angstrom": 1.809, "share_of_its_oxygens_on_Si": 0.12, "share_of_its_oxygens_on_Hf": 0.64}}, "Si_O_Si_bridges": 46, "oxygens_on_one_Si": 4, "O_O_bonds": 0}, "structure_from_the_learned_potentials": {"cell_angstrom": [10.5, 10.5, 31.0], "elements": "Si O Si O O Si Si O Si O O O O Si O Si O O O O Si O Si O O Si Si Si O O O O Si O O Si O O O Si O O O Si O Si O O O O O O O Si Si O O O O O O O Si Si Si O Si O O Si O O O Hf O O O Hf Hf O Hf O O O O O O O O O O Hf O O O Hf O O O Hf O O O O O Hf O O O Hf O Hf O Hf Hf O Hf O O O O O Hf Hf O Hf Hf O O O Hf O Hf Hf O O Hf O O O Hf O Hf Hf O O W O O O W O O W O O W O O O O W O W O O O O W O O O O W O O", "tags": "00001100011011111111101000011110101011010100110101001100111000000000110012211121221212212221111111212211222122122122121112221111221221122122211111111111111111111111111111111111", "positions_angstrom": [[4.75, 7.036, 8.787], [2.42, 5.132, 6.041], [0.911, 1.338, 6.306], [9.968, 1.146, 5.537], [8.273, 0.787, 12.078], [7.285, 5.639, 9.473], [4.015, 5.354, 6.418], [6.361, 6.863, 8.997], [9.177, 10.267, 5.97], [10.225, 7.519, 9.977], [5.568, 0.582, 11.958], [8.077, 5.046, 8.139], [1.793, 4.084, 12.492], [4.168, 0.766, 11.146], [6.273, 4.724, 10.393], [9.905, 9.294, 13.155], [3.107, 4.417, 10.32], [9.232, 8.143, 12.24], [4.504, 0.875, 9.557], [1.924, 8.847, 9.745], [1.832, 4.818, 9.428], [4.184, 5.686, 8.027], [3.023, 8.464, 10.876], [8.884, 2.545, 8.251], [4.571, 6.675, 5.63], [6.017, 2.934, 6.393], [1.333, 4.062, 6.634], [6.905, 1.335, 11.487], [2.483, 7.707, 12.227], [3.802, 2.533, 17.04], [3.421, 9.898, 11.461], [9.097, 10.41, 7.61], [0.328, 4.207, 11.798], [2.568, 8.235, 5.649], [3.309, 2.057, 11.594], [8.727, 3.839, 7.278], [0.121, 0.057, 12.414], [7.048, 1.209, 9.871], [7.56, 3.459, 6.189], [9.523, 6.86, 11.287], [10.188, 4.301, 6.641], [6.838, 4.978, 13.243], [1.618, 2.688, 5.8], [0.97, 7.788, 9.002], [1.783, 6.373, 9.029], [9.774, 1.212, 11.636], [4.386, 8.223, 7.726], [10.073, 2.771, 12.005], [6.209, 0.022, 7.645], [9.907, 0.894, 10.06], [0.701, 8.116, 7.468], [10.209, 9.089, 5.449], [0.468, 4.394, 10.197], [3.184, 3.669, 11.757], [6.171, 10.5, 6.015], [0.667, 1.459, 7.905], [8.234, 6.18, 10.646], [4.535, 4.26, 12.416], [4.156, 7.506, 10.223], [5.818, 1.536, 5.554], [7.659, 10.104, 5.44], [1.819, 3.884, 8.156], [4.148, 8.184, 6.104], [5.887, 1.155, 8.755], [1.2, 8.951, 6.163], [4.926, 4.071, 6.001], [9.696, 1.158, 8.496], [5.078, 9.391, 5.514], [8.468, 4.986, 15.803], [6.091, 4.288, 11.95], [1.77, 10.483, 6.175], [5.759, 2.565, 7.964], [5.997, 6.294, 20.492], [4.314, 2.504, 25.136], [0.313, 9.507, 23.548], [6.628, 0.79, 21.91], [4.278, 8.076, 17.124], [5.124, 9.59, 21.583], [6.98, 7.754, 24.033], [6.158, 0.949, 17.656], [4.316, 6.002, 25.135], [3.17, 0.754, 25.558], [2.396, 7.174, 15.469], [5.612, 7.752, 25.506], [4.116, 0.999, 21.258], [0.316, 6.006, 23.548], [5.564, 9.506, 23.549], [9.445, 0.657, 21.823], [0.361, 4.254, 25.503], [8.089, 2.504, 23.744], [8.092, 6.004, 23.742], [0.199, 2.38, 21.427], [9.566, 4.295, 21.424], [0.878, 5.428, 19.634], [1.486, 0.634, 21.907], [0.166, 6.04, 21.464], [6.969, 7.886, 18.21], [6.735, 2.328, 19.778], [8.42, 4.254, 25.556], [2.7, 4.164, 20.103], [5.561, 2.505, 23.549], [3.172, 7.755, 25.557], [10.177, 5.657, 12.22], [1.32, 7.748, 21.906], [0.31, 2.503, 23.545], [9.565, 2.503, 25.132], [3.169, 4.254, 25.56], [9.37, 7.56, 21.439], [5.611, 4.253, 25.505], [9.568, 9.503, 25.136], [8.344, 2.669, 14.35], [9.565, 6.003, 25.133], [0.364, 0.755, 25.505], [5.674, 2.817, 17.94], [1.728, 4.254, 24.032], [2.842, 9.505, 23.746], [5.491, 9.647, 17.928], [5.564, 6.003, 23.548], [8.471, 6.06, 19.484], [6.202, 9.693, 19.841], [1.529, 4.196, 21.864], [8.422, 0.756, 25.56], [4.316, 9.504, 25.134], [6.978, 0.754, 24.034], [4.185, 4.278, 21.858], [0.03, 9.374, 21.429], [7.678, 7.834, 20.21], [4.25, 7.737, 22.228], [2.839, 2.505, 23.747], [2.843, 6.003, 23.746], [5.411, 2.633, 21.381], [5.612, 0.756, 25.507], [1.728, 0.753, 24.03], [8.073, 4.036, 20.041], [9.606, 3.933, 18.237], [8.091, 9.504, 23.752], [1.73, 7.754, 24.031], [6.779, 8.228, 21.93], [8.421, 7.751, 25.559], [0.363, 7.755, 25.504], [6.978, 4.254, 24.031], [6.912, 4.011, 21.765], [7.889, 6.189, 17.475], [8.003, 0.698, 20.395], [4.444, 3.259, 19.562], [2.949, 9.816, 14.485], [2.812, 3.641, 16.048], [2.392, 4.482, 18.049], [2.756, 2.762, 14.589], [3.323, 6.121, 20.353], [2.396, 8.279, 14.049], [6.748, 2.833, 11.983], [6.126, 3.348, 15.868], [2.629, 0.327, 20.037], [6.926, 4.45, 18.215], [8.493, 7.646, 15.982], [8.095, 9.345, 15.841], [9.214, 2.269, 19.998], [3.632, 0.197, 18.533], [0.966, 4.07, 16.172], [6.306, 9.459, 15.978], [0.465, 4.943, 17.835], [6.126, 6.313, 16.134], [7.397, 4.005, 14.799], [8.813, 10.238, 17.112], [3.838, 5.119, 15.699], [1.804, 2.245, 20.008], [0.569, 8.548, 14.008], [4.483, 6.896, 15.796], [3.347, 9.276, 20.634], [10.178, 6.439, 17.362], [8.804, 9.854, 14.209], [8.89, 9.468, 19.968], [4.639, 6.128, 21.579], [1.048, 10.002, 19.711], [4.502, 7.652, 14.187]]}, "structure_after_r2SCAN": {"cell_angstrom": [10.5, 10.5, 31.0], "elements": "Si O Si O O Si Si O Si O O O O Si O Si O O O O Si O Si O O Si Si Si O O O O Si O O Si O O O Si O O O Si O Si O O O O O O O Si Si O O O O O O O Si Si Si O Si O O Si O O O Hf O O O Hf Hf O Hf O O O O O O O O O O Hf O O O Hf O O O Hf O O O O O Hf O O O Hf O Hf O Hf Hf O Hf O O O O O Hf Hf O Hf Hf O O O Hf O Hf Hf O O Hf O O O Hf O Hf Hf O O W O O O W O O W O O W O O O O W O W O O O O W O O O O W O O", "tags": "00001100011011111111101000011110101011010100110101001100111000000000110012211121221212212221111111212211222122122122121112221111221221122122211111111111111111111111111111111111", "positions_angstrom": [[4.75, 7.036, 8.787], [2.42, 5.132, 6.041], [0.911, 1.338, 6.306], [9.968, 1.146, 5.537], [8.288, 0.773, 12.081], [7.294, 5.642, 9.483], [4.015, 5.354, 6.418], [6.361, 6.863, 8.997], [9.177, 10.267, 5.97], [10.232, 7.498, 9.973], [5.596, 0.497, 11.929], [8.077, 5.046, 8.139], [1.825, 4.058, 12.494], [4.192, 0.754, 11.147], [6.329, 4.704, 10.425], [9.996, 9.259, 13.183], [3.13, 4.418, 10.314], [9.31, 8.114, 12.27], [4.508, 0.865, 9.552], [1.922, 8.83, 9.766], [1.851, 4.818, 9.427], [4.184, 5.686, 8.027], [3.033, 8.461, 10.896], [8.884, 2.545, 8.251], [4.571, 6.675, 5.63], [6.017, 2.934, 6.393], [1.333, 4.062, 6.634], [6.914, 1.298, 11.486], [2.57, 7.688, 12.259], [4.016, 2.514, 17.106], [3.393, 9.916, 11.45], [9.097, 10.41, 7.61], [0.359, 4.175, 11.801], [2.568, 8.235, 5.649], [3.397, 2.078, 11.607], [8.727, 3.839, 7.278], [0.151, 0.032, 12.407], [7.054, 1.217, 9.866], [7.56, 3.459, 6.189], [9.548, 6.842, 11.296], [10.188, 4.301, 6.641], [6.911, 4.932, 13.271], [1.618, 2.688, 5.8], [0.97, 7.788, 9.002], [1.786, 6.37, 9.014], [9.791, 1.18, 11.637], [4.386, 8.223, 7.726], [10.109, 2.738, 11.988], [6.209, 0.022, 7.645], [9.906, 0.872, 10.054], [0.701, 8.116, 7.468], [10.209, 9.089, 5.449], [0.5, 4.38, 10.204], [3.228, 3.685, 11.76], [6.171, 10.5, 6.015], [0.667, 1.459, 7.905], [8.243, 6.208, 10.643], [4.561, 4.316, 12.42], [4.161, 7.512, 10.216], [5.818, 1.536, 5.554], [7.659, 10.104, 5.44], [1.819, 3.884, 8.156], [4.148, 8.184, 6.104], [5.887, 1.155, 8.755], [1.2, 8.951, 6.163], [4.926, 4.071, 6.001], [9.696, 1.158, 8.496], [5.078, 9.391, 5.514], [8.588, 4.907, 15.85], [6.126, 4.274, 11.986], [1.77, 10.483, 6.175], [5.759, 2.565, 7.964], [6.188, 6.236, 20.588], [4.546, 2.427, 25.245], [0.546, 9.431, 23.657], [6.851, 0.711, 22.016], [4.443, 8.038, 17.221], [5.369, 9.507, 21.694], [7.212, 7.677, 24.143], [6.379, 0.868, 17.744], [4.549, 5.926, 25.244], [3.403, 0.678, 25.667], [2.526, 7.253, 15.561], [5.845, 7.676, 25.615], [4.344, 0.93, 21.36], [0.548, 5.929, 23.657], [5.796, 9.43, 23.659], [9.675, 0.578, 21.936], [0.593, 4.177, 25.612], [8.322, 2.427, 23.854], [8.324, 5.927, 23.852], [0.433, 2.311, 21.536], [9.786, 4.246, 21.504], [1.085, 5.349, 19.715], [1.719, 0.557, 22.013], [0.428, 5.964, 21.575], [7.171, 7.821, 18.274], [6.967, 2.251, 19.871], [8.652, 4.177, 25.665], [2.926, 4.078, 20.18], [5.794, 2.428, 23.658], [3.404, 7.678, 25.666], [10.185, 5.617, 12.212], [1.545, 7.684, 22.014], [0.543, 2.426, 23.654], [9.798, 2.426, 25.242], [3.402, 4.178, 25.67], [9.604, 7.455, 21.488], [5.844, 4.176, 25.614], [9.8, 9.426, 25.245], [8.476, 2.644, 14.321], [9.797, 5.926, 25.242], [0.596, 0.678, 25.614], [5.881, 2.738, 18.029], [1.961, 4.177, 24.141], [3.074, 9.428, 23.855], [5.697, 9.583, 18.03], [5.796, 5.927, 23.657], [8.626, 5.975, 19.539], [6.428, 9.608, 19.938], [1.754, 4.126, 21.96], [8.654, 0.679, 25.669], [4.548, 9.428, 25.244], [7.211, 0.677, 24.144], [4.408, 4.19, 21.967], [0.249, 9.292, 21.532], [7.897, 7.759, 20.294], [4.494, 7.659, 22.353], [3.071, 2.428, 23.856], [3.075, 5.926, 23.855], [5.643, 2.557, 21.487], [5.844, 0.679, 25.616], [1.961, 0.677, 24.14], [8.297, 3.959, 20.135], [9.824, 3.832, 18.326], [8.323, 9.428, 23.861], [1.963, 7.677, 24.141], [7.026, 8.16, 22.023], [8.654, 7.674, 25.669], [0.595, 7.679, 25.613], [7.21, 4.177, 24.141], [7.136, 3.938, 21.856], [8.05, 6.113, 17.54], [8.239, 0.626, 20.513], [4.677, 3.19, 19.658], [3.06, 9.844, 14.467], [2.992, 3.606, 16.132], [2.594, 4.409, 18.132], [2.958, 2.775, 14.644], [3.525, 6.039, 20.471], [2.528, 8.283, 14.094], [6.69, 2.78, 12.012], [6.29, 3.267, 15.914], [2.866, 0.244, 20.159], [7.12, 4.356, 18.275], [8.635, 7.523, 15.981], [8.248, 9.231, 15.894], [9.454, 2.192, 20.118], [3.852, 0.134, 18.641], [1.145, 4.011, 16.261], [6.464, 9.37, 16.056], [0.655, 4.873, 17.928], [6.254, 6.28, 16.181], [7.515, 3.955, 14.821], [9.012, 10.079, 17.168], [3.944, 5.133, 15.763], [2.027, 2.175, 20.12], [0.69, 8.542, 14.012], [4.624, 6.896, 15.862], [3.582, 9.195, 20.747], [10.326, 6.349, 17.453], [8.899, 9.796, 14.25], [9.115, 9.398, 20.07], [4.847, 6.049, 21.692], [1.281, 9.928, 19.824], [4.601, 7.635, 14.233]]}, "run_times": ["melt and quench of 2 cells with the learned potential PET-MAD, 64 runs (176 atoms): 2,266 to 5,828 s each on 4 vCPUs (AMD EPYC, Intel Xeon).", "r²SCAN relaxation, 126 runs (176 atoms): 113 to 816 s each on 16 vCPUs (AMD EPYC, Intel Xeon).", "HSE06 single point, 4 runs (176 atoms): 574 to 992 s each on 16 vCPUs (AMD EPYC, Intel Xeon).", "r²SCAN relaxation (176 atoms): 554 s on 16 vCPUs (AMD EPYC)."]}